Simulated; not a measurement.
{"formula": "SmFeO3", "space_group": "Pnma", "property": "relaxed structure and ground state", "method": {"name": "r²SCAN", "program": "VASP 6.6.1", "in_general": "The crystal is relaxed with density functional theory in VASP, a plane-wave PAW code, using r²SCAN, a meta-GGA functional, with spin. DFT starts from a learned potential's guess (PET-MAD or PET-OMat) where that lies near the starting structure, and from the starting structure too where the guess goes far. A few collinear magnetic orders are tried wherever a moment survives, and the relaxation keeps the starting symmetry unless such an order lowers it. All this is at 0 K, for perfectly ordered crystals, without zero-point energy, spin–orbit coupling, a Hubbard U or long-range dispersion forces. VASP gives the energies, forces and stresses, and our own optimiser moves the atoms and the cell, with the stress corrected for the finite cutoff.", "caveats": ["Sm's empty 4f level may really lie below the conduction band, and narrow the gap.", "Holding 4f in the core leaves false steps in formation energy. Beyond La's own error against measurement, our sesquioxides in plain r²SCAN are bound too weakly by 0.4 eV for each Pr, 0.2 for Nd and 0.1 for Sm, Gd or Lu, and too strongly by 0.1 for Tb to Er and 0.25 for Tm.", "The steps are smaller in halides and alloys. The energy above competing phases mostly cancels these steps. A frozen 4f shell overstates the lanthanides' contraction. In our r²SCAN tests against measured cells, insulators' volumes were typically 2% too large with Pr or Nd and 1 to 2% too small with Dy to Tm, against 0.5% too large with Y, La or Lu.", "Our PAW files hold the 4f electrons of Sm in the core, as those of a trivalent ion, so its 4f moments and levels are left out unless a method treats that shell by name."]}, "notes": ["Sm is calculated as trivalent, with its 4f electrons held in the core, so their moment and levels are left out."], "values": {"volume_Å3_per_atom": 11.62, "density_g_per_cm3": 7.26, "band_gap_eV": 1.67, "least_direct_gap_eV": 1.67, "magnetic_order_without_4f_moments": "antiferromagnetic", "net_spin_moment_without_4f_moments_μB_per_formula_unit": 0.0, "largest_atomic_spin_moment_without_4f_moments_μB": 3.8}, "structure": {"cell": {"a": 5.621, "b": 7.695, "c": 5.375}, "sites": [["Sm", "4c", 0.0613, 0.25, 0.5154], ["Fe", "4a", 0, 0, 0], ["O", "4c", 0.4712, 0.25, 0.4043], ["O", "8d", 0.2012, 0.5502, 0.2996]], "relaxed_in": "r²SCAN", "starting_structure": "a measured one from the Crystallography Open Database", "before_relaxation": {"space_group": "Pnma", "cell": {"a": 5.592, "b": 7.706, "c": 5.398}, "sites": [["Sm", "4c", 0.0555, 0.25, 0.5147], ["Fe", "4a", 0, 0, 0], ["O", "4c", 0.474, 0.25, 0.408], ["O", "8d", 0.199, 0.545, 0.303]]}}, "measured": ["Measured at an unlisted temperature: a = 5.592 Å, b = 7.706 Å and c = 5.398 Å (Sangaletti et al., Journal of the European Ceramic Society 21, 719, 2001; COD 1526441). The relaxed volume is 0.1% smaller. In the measured cell, the relaxed fractional coordinates put every atom within 0.05 Å of its measured place."], "notes_on_the_results": {"notes": ["Relaxed SmFeO₃: space group Pnma, 20 atoms in the primitive cell, 11.62 Å³ per atom, 7.26 g/cm³", "Neighbours: Sm has 8 O at 2.31 to 2.70 Å [1 more O at 3.16 Å]. Fe has 6 O (2 at 2.00, 2 at 2.01 and 2 at 2.03 Å) [FeO₆ octahedron]. O1 has 2 Fe at 2.00 Å (149° apart) and 2 Sm at 2.31 and 2.38 Å. O2 has 2 Fe at 2.01 and 2.03 Å (149° apart) and 3 Sm (1 at 2.35, 1 at 2.55 and 1 at 2.70 Å). The shortest Sm–Fe distance is 3.13 Å, Sm–Sm 3.78 Å and Fe–Fe 3.85 Å.", "Formation energy: −2.788 eV per atom, from rhombohedral Sm (space group R-3m), ferromagnetic bcc Fe (space group Im-3m) and O₂ molecules.", "Holding 4f in the core leaves false steps in formation energy. Beyond La's own error against measurement, our sesquioxides in plain r²SCAN are bound too weakly by 0.4 eV for each Pr, 0.2 for Nd and 0.1 for Sm, Gd or Lu, and too strongly by 0.1 for Tb to Er and 0.25 for Tm. The steps are smaller in halides and alloys. The energy above competing phases mostly cancels these steps. A frozen 4f shell overstates the lanthanides' contraction. In our r²SCAN tests against measured cells, insulators' volumes were typically 2% too large with Pr or Nd and 1 to 2% too small with Dy to Tm, against 0.5% too large with Y, La or Lu. Sm's empty 4f level may really lie below the conduction band, and narrow the gap.", "Magnetism: antiferromagnetic, with no net moment. Spins are opposed in all of the Fe–Fe pairs at 3.85 Å and in all at 3.89 Å. The spins form alternating (110) layers, 2.3 Å apart. The pairs that O bridges at over 140° are Fe–O–Fe at 3.85 Å (149°) and 3.89 Å (149°), all opposed. The moments within atomic spheres, whose radii are about 0.4 of each atom's shortest bond and so grow with it, are Fe ±3.80 μB. Sm's 4f moment is left out, since its 4f electrons are held in the core.", "This is the lowest state found from 18 collinear starts. On the structure relaxed from parallel spins, rougher runs with fewer k-points give the states these energies in meV per Fe, by the share of Fe–Fe pairs that are opposed: this order (all at 3.86 Å, all at 3.90 Å and none at 5.39 Å), −282; half at 3.86 Å, all at 3.90 Å and none at 5.39 Å, −242; all at 3.86 Å, half at 3.90 Å and none at 5.39 Å, −202; none at 3.86 Å, all at 3.90 Å and none at 5.39 Å, −201; parallel, 0. With each relaxed and with the full k-points, this state lies 291 meV per Fe below parallel spins. The list leaves out further states, from −199 up.", "Band gap (r²SCAN): 1.67 eV, direct, at the zone-boundary point k = (0, 0.5, 0.5). Here k is in the reciprocal axes of the conventional cell."]}, "run_times": {"this_calculation": ["VASP, r²SCAN single point, 11 runs (20 atoms, light settings): from 3.3 min (36 k-points) to 8.8 min (48 k-points, spin-polarised) on 4 vCPUs (AMD EPYC), summing to 78 min.", "VASP, r²SCAN single point, 16 runs (spin-polarised): from 4.4 min (20 atoms, 36 k-points, light settings) to 19 min (40 atoms, 3×3×3 k-mesh, light settings) on 16 vCPUs (AMD EPYC), summing to 3.3 h.", "The learned potential PET-OMat, finite-difference Hessian to precondition DFT's relaxation, 2 runs (20 atoms): 9 to 11 s each on 4 vCPUs (AMD EPYC).", "VASP, r²SCAN relaxation, 2 runs (20 atoms, spin-polarised): 11 min (54 k-points, 2 steps) and 21 min (24 k-points, 5 steps) on 16 vCPUs (AMD EPYC).", "VASP, r²SCAN single point with band energies (20 atoms, 96 k-points, bands at 121 k-points, spin-polarised): 39 min on 16 vCPUs (AMD EPYC).", "Together these used 76 vCPU-hours."]}}